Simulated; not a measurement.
{"fragment": "Sc", "formula": "Sc", "covered_by": "Al*, 16 in the cell, or 13.8 a nm²", "face": "Al₃Sc(111)", "about": "Part of a network of reactions for the thermal atomic layer deposition of Al3Sc on itself. The slab was cut from the crystal at rev-vdW-DF2's lattice (a = 4.094 Å), and is 7.3 Å thick, with its lowest 50% of atoms held and Al and Sc outermost. In rev-vdW-DF2 it had the lowest surface energy of 9 endings of 5 low-index faces that aren't polar, each in its smallest cell, at chemical potentials midway between those of the film's equilibria with its two neighbouring solids. In rev-vdW-DF2's tests of this slab with Cl, CO and an adatom, a finer k-mesh than the energies' moved an energy of adsorption by up to 0.03 eV (2.3%), a wider cell (where the site was the same) by 0.04 eV (2.8%), and more held layers by 0.11 eV (7.6%), where the percentages are of those energies' mean size.", "method": "Plane-wave PAW DFT in our DFT code. rev-vdW-DF2 made the structures and vibrations, from starts that learned potentials proposed, and r²SCAN+rVV10, optB88-vdW and RPBE are single points on those structures. optB88-vdW is close kin to rev-vdW-DF2, so their agreement shows little. RPBE has no dispersion, so it binds large fragments too weakly, to the slab and to each other. A star marks what is adsorbed. Energies are electronic, with no zero-point energy unless they say so. PET-MAD ran with D3 dispersion. The slab is Al48Sc16, with its lowest 32 atoms held, in a cell of 1.16 nm² by 25 Å, with a dipole correction. Its k-mesh is 2×2 shifted for structures and 3×3 shifted for energies, which are extrapolated from a Gaussian smearing of 0.2 eV. Each energy had a search for lower electronic states. rev-vdW-DF2's also tested for a magnet, and the other methods have spin only where it found one. In a bond or a structure the slab's atoms are marked (s) and the layer's (l), and z is from the slab's highest atom under the layer alone. Atoms count as bonded within 1.22 times the sum of their covalent radii plus 0.1 Å, and hollows of different stacking aren't told apart. Wavenumbers are with the slab held still, so by the reduced mass the stretch of a bond to one of its atoms is too low, by up to about half where that atom is much the lighter. The layer is held still too, so the stretch of a heavy atom's bond to one of its light atoms can be several times too low. The layer serves as the surface. Its atoms stay near their places in the lowest arrangement found in which all touch the slab, and none of the slab's moves by over about 1.8 Å. Each energy is taken against that layer alone. Whatever the equation names is added to the whole layer. Whether such a layer would form, or last at a process's temperature, isn't tested here.", "the_layer_alone_in_rev-vdW-DF2": {"copies_by_their_bonds": {"Al to 2 Al and 1 Sc": 12, "Al to 3 Al": 4}, "contacts_of_bonding_length_between_copies": {"Al–Al": 48}}, "known_errors": ["Against 9 binding energies of H, O and small molecules on Ru, Rh and Ir, derived from measurements, the mean absolute error was 0.33 eV (29% of the mean size) in rev-vdW-DF2, 0.49 (43%) in r²SCAN+rVV10, 0.33 (29%) in optB88-vdW and 0.29 (25%) in RPBE. In rev-vdW-DF2, all of them were too strong. RPBE's error is mostly that of NH₃ and two alkanes, which it binds too weakly or not at all. In rev-vdW-DF2, 7 differences between them of over 0.2 eV (0.61 on average) were 25% off, and 100% had the right sign. So rev-vdW-DF2 missed our pass mark (0.2 eV and 25%, with differences under 50% off and 85% right in sign). Trends between faces are barely tested. No measured case had a halogen, a precursor or a large ligand, or was on Mo or a compound.", "That check is of clean faces. Among spectators only two values were checked, water's binding among O on Ru and CO's barrier to burning among O on Rh (with 0.44 of a layer, against the measured 0.5), and the mean absolute error was 0.18 eV (20% of the mean size) in rev-vdW-DF2, 0.33 (37%) in r²SCAN+rVV10, 0.18 (21%) in optB88-vdW and 0.27 (30%) in RPBE. These are too few for a pass.", "A lower arrangement may exist. A fragment that is no step's reactant has seldom had such a start.", "Of 161 random states and tops on covered faces, a search twice as long from another seed found one lower by over 0.1 eV for 29 (18%), by 1.12 eV at most, and only a higher one for 25. It found one for 1 of the 2 that had none.", "In 14 random cases with no spin in the narrower cells, VASP's r²SCAN+rVV10 gave the saddles' heights over their two ends within 0.008 eV of this program's on average (1.0% of their mean size), and 0.04 eV at worst."], "search": "The learned potential PET-MAD relaxed 32 starts. Another learned potential relaxed the lowest again, with more starts. DFT relaxed 5 of the proposed structures.", "reaction": "Sc(solid) → Sc*", "its_energy_eV": {"covered": {"rev-vdW-DF2": 0.71, "r²SCAN+rVV10": 0.8, "optB88-vdW": 0.68, "RPBE": 0.74, "range": "0.12 eV, 16% of their mean size (0.12 eV without RPBE)", "signs": "agree"}, "clean": {"rev-vdW-DF2": 0.43, "r²SCAN+rVV10": 0.4, "optB88-vdW": 0.45, "RPBE": 0.41}}, "rise_from_the_clean_face_eV": {"rev-vdW-DF2": 0.28, "r²SCAN+rVV10": 0.4, "optB88-vdW": 0.23, "RPBE": 0.33, "range": "0.17 eV, 55% of their mean size (0.17 eV without RPBE)", "signs": "agree"}, "in_rev-vdW-DF2": {"bonded": "Sc to 4 Al", "bonded_on_the_clean_face": "Sc to 3 Al", "bonds_to_the_slab_Å": {"Sc1–Al(l)": [2.71, 2.71, 2.81, 3.16]}, "bader_charge_e": 0.9, "work_function_eV": {"the_layer_alone": 4.29, "with_it": 3.5}, "wavenumbers_cm-1": "106 136 212", "structure_Å": "Sc1 0.00 0.00 4.35; Al(l) -1.73 0.46 2.32; Al(l) -0.01 -2.09 2.48; Al(l) 0.06 2.64 2.61; Al(l) 1.73 0.42 2.31"}, "run_times": ["a search for a fragment's layers with the learned potential PET-MAD (84 atoms): 1,716 s on 16 vCPUs (AMD EPYC).", "anneals by molecular dynamics, and relaxations with a learned potential, and not DFT (80 atoms): 52 s on one shared H100.", "relaxations with a learned potential, and not DFT, 2 runs (80 to 81 atoms): 1 to 3 s each on one shared H100.", "rev-vdW-DF2 relaxation of a slab in our DFT code, 9 runs (80 to 81 atoms): 39 to 162 s each on 16 vCPUs (AMD EPYC, Intel Xeon).", "rev-vdW-DF2 single point on a slab in our DFT code, with a search for lower electronic states, 3 runs (80 to 81 atoms): 14 to 350 s each on 16 vCPUs (AMD EPYC, Intel Xeon).", "a search for a fragment's poses with the learned potential PET-MAD (81 atoms): 88 s on 16 vCPUs (Intel Xeon).", "r²SCAN+rVV10 single point on a slab in our DFT code, with a search for lower electronic states, 2 runs (80 to 81 atoms): 95 to 101 s each on 16 vCPUs (AMD EPYC).", "optB88-vdW single point on a slab in our DFT code, with a search for lower electronic states, 2 runs (80 to 81 atoms): 38 to 50 s each on 16 vCPUs (AMD EPYC, Intel Xeon).", "RPBE single point on a slab in our DFT code, with a search for lower electronic states, 2 runs (80 to 81 atoms): 18 to 28 s each on 16 vCPUs (AMD EPYC).", "rev-vdW-DF2 force constants of an adsorbate by finite differences in our DFT code (81 atoms): 52 s on 16 vCPUs (AMD EPYC)."]}